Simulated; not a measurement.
{"formula": "BaPbTeO6", "space_group": "P312", "property": "elastic stiffness", "method": {"name": "r²SCAN, from the stresses under strains of about 1% with the atoms relaxed, at 0 K", "program": "dft", "known_error": "In our tests of r²SCAN on semiconductors and insulators without moments, the bulk modulus was typically 6% from the measured one (167 crystals), and the shear modulus 4%, mostly too high (57)."}, "notes": ["The constants are the independent ones, in Voigt's notation, with x along a and y in the plane of a and b.", "The first three moduli are a polycrystal's, as Hill's means of Reuss's and Voigt's bounds, and they give the sound speeds and the Debye temperature. The hydrostatic bulk modulus is a single crystal's, in the limit of zero pressure. The minimum conductivity is Cahill's estimate of what vibrations alone would carry in the same solid fully disordered, at high temperature, and isn't the crystal's.", "An elastically stable crystal can still have unstable vibrations.", "The values leave out spin–orbit coupling.", "The remaining notes are on the crystal's structure and ground state.", "The gap in r²SCAN is typically 20 to 30% too narrow, by our tests."], "values": {"bulk_modulus_GPa": 84.1, "shear_modulus_GPa": 34.4, "young_modulus_GPa": 90.7, "poisson_ratio": 0.32, "elastically_stable": true, "elastic_constants_GPa": {"C11": 175, "C12": 96.3, "C13": 47.5, "C33": 91.0, "C44": 32.1, "C15": -13.4}, "density_g_per_cm3": 6.29, "hydrostatic_bulk_modulus_GPa": 76.6, "bulk_modulus_bounds_GPa": [76.6, 91.5], "shear_modulus_bounds_GPa": [31.4, 37.3], "universal_anisotropy_index": 1.1, "bulk_over_shear_modulus": 2.45, "young_moduli_along_x_y_z_GPa": [103, 103, 74.4], "linear_compressibilities_along_x_y_z_per_TPa": [2.16, 2.16, 8.74], "longitudinal_sound_speed_km_per_s": 4.54, "transverse_sound_speed_km_per_s": 2.34, "mean_sound_speed_km_per_s": 2.62, "debye_temperature_K": 305, "minimum_lattice_thermal_conductivity_W_per_m_K": 0.79}, "structure": {"cell": {"a": 5.497, "c": 5.728}, "sites": [["Ba", "1a", 0, 0, 0], ["Pb", "1d", "1/3", "2/3", 0.5], ["Te", "1f", "2/3", "1/3", 0.5], ["O", "6l", 0.3952, 0.0318, 0.6971]], "relaxed_in": "r²SCAN", "starting_structure": "a calculated one, made by putting other elements into a structure from the Materials Project or the Crystallography Open Database and relaxing it with the learned potential PET-OMat"}, "ground_state": {"method": "r²SCAN", "program": "dft", "energy_above_hull_meV_per_atom": 0, "magnetic_order": "none"}, "run_times": {"this_property": ["r²SCAN relaxation in a fixed cell for the elastic constants, 5 runs (9 atoms, 150 k-points): from 16 s (2 steps) to 57 s (6 steps) on 4 vCPUs, summing to 3.0 min."]}}